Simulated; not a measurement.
{"formula": "BaZn2P2", "space_group": "Pnma", "property": "orbital make-up of the electronic states", "method": {"name": "r²SCAN, with Löwdin's projections of the states", "program": "our DFT code", "known_error": "In our tests on 61 crystals, our DFT code and VASP agreed within 0.05 eV on a centre and 1 point on a share nine times in ten, but another choice of orbitals often changes a share by 10 to 60% of itself, and typically moves a centre by 0.1 eV, or by 0.3 for an early metal's d and 0.7 for a metal's p."}, "notes": ["Our DFT code projects the states on free atoms' orbitals, made orthogonal by Löwdin's method, and our own script averages over energy, so counts and shares are approximate.", "A shell's centre is the mean energy of the middle 80% of its filled states, over all its element's atoms, and its marks are the means around their 10% and 90% points. Its count includes its share of the bonds, so a formally empty shell has one too.", "In our tests against measurement (in arXiv:1505.05245 and arXiv:2007.11150), r²SCAN put the d states of Zn and Cd 1.6 to 3.2 eV too high.", "Energies are from the valence-band top, and states are counted down to −17 eV. A shell may have gaps between its marks, so its centre is a mean and needn't be a level. Weight in a distant band can pull a mark far out, and the centre too.", "The shares of the highest filled and the lowest empty state are means over any states that are degenerate with them. Those within 0.3 eV can differ, since a flatter band nearby can outweigh that state.", "The rest of the states lies in shells that aren't named, such as most elements' outer s, or in no orbital, as between the atoms. Most metals' empty p shells aren't projected on, so their neighbours' counts and shares take in part of that weight.", "The empty d shell of Ba is projected on for the shares, and not for the counts.", "The d shell of Ba is wide enough to take in part of the neighbours' states, so its weight in the filled states can be too high.", "These states are calculated without spin–orbit coupling, which would split Ba 5p."], "caution": "The crystal's structure or ground state is in some doubt; see the notes after the results.", "structure": {"cell": {"a": 9.752, "b": 4.117, "c": 10.551}, "sites": [["Ba", "4c", 0.2469, 0.25, 0.1724], ["Zn", "4c", 0.0471, 0.25, 0.8828], ["Zn", "4c", 0.0996, 0.25, 0.4483], ["P", "4c", 0.3511, 0.25, 0.4587], ["P", "4c", 0.4799, 0.25, 0.8418]], "relaxed_in": "r²SCAN", "starting_structure": "a calculated one from the Open Quantum Materials Database"}, "values": {"filled_shells": {"Ba 5p": {"electrons_per_atom": 6.0, "centre_eV": -13.63, "lower_mark_eV": -13.9, "upper_mark_eV": -12.3}, "Zn 3d": {"electrons_per_atom": 10.0, "centre_eV": -7.42, "lower_mark_eV": -7.7, "upper_mark_eV": -7.0}, "P 3p": {"electrons_per_atom": 4.8, "centre_eV": -2.75, "lower_mark_eV": -6.1, "upper_mark_eV": -1.0}}, "shares_within_0.3_eV_of_the_valence_band_top_percent": {"P 3p": 87, "Zn 3d": 4, "Ba 5d": 4, "the rest": 5}, "shares_within_0.3_eV_of_the_conduction_band_bottom_percent": {"Ba 5d": 59, "P 3p": 12, "Zn 3d": 1, "the rest": 28}, "shares_of_the_highest_filled_state_percent": {"P 3p": 89, "Zn 3d": 4, "Ba 5d": 3, "the rest": 4}, "shares_of_the_lowest_empty_state_percent": {"Ba 5d": 57, "P 3p": 12, "Zn 3d": 1, "the rest": 29}}, "ground_state": {"method": "r²SCAN", "program": "our DFT code", "energy_above_hull_meV_per_atom": 0, "magnetic_order": "none"}, "notes_on_the_results": {"notes": ["The highest energy at which Ba 5p holds most of the states is −13.27 eV, and the next band begins 1.30 eV above that.", "The remaining notes are on the crystal's structure and ground state.", "Only estimates put some other structures of this formula higher, so one may still be lower. They rest partly on a stored DFT result in our DFT code's r²SCAN+rVV10, shifted by a fit to the scale of our DFT code's r²SCAN, and partly on a structure that a learned potential relaxed, and DFT didn't.", "At its size, the gap in r²SCAN is typically 20 to 40% too narrow, by our tests, and can be under half the real one."]}, "run_times": {"this_property": ["Our DFT code, r²SCAN single point with density of states, 2 runs (20 atoms, 63 k-points, 504-point k-mesh for the density of states): 46 to 47 s each on 16 vCPUs (AMD EPYC).", "Of these, the runs added for the analysis of the shells (methods run: r²SCAN) used 13 vCPU-minutes.", "Of these, the runs added for the analysis of the band edges (methods run: r²SCAN) used 12 vCPU-minutes.", "A calculation may also rest on runs that weren't added for it."]}}